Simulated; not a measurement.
{"material": "amorphous As₄₅In₁₅Se₄₀", "family": "infrared chalcogenide glasses", "design": {"base": "As", "second": "Se", "second_percent": 40, "third": "In", "third_percent": 15, "fourth": null, "fourth_percent": 0}, "nominal_atomic_percent": {"As": 45.0, "In": 15.0, "Se": 40.0}, "method": "A learned potential (a NEP) cooled 6 melts of about 100 atoms (starting temperature 1200 K) at 0.7 K/ps, under 0.3 GPa, and another, PET-MAD, annealed them. r²SCAN+rVV10 then relaxed each glass's atoms and volume at 0 K. The melts were cooled under a load, which was chosen to bring six trial glasses near their measured densities. So fast a quench leaves more disorder than a real glass has, and the composition may really crystallise or unmix. VASP then calculated the cells in r²SCAN+rVV10 at one k-point, without spin. A cell counts as relaxed if no force is over 0.15 eV/Å. A learned potential proposes how the ions follow a strain or a field, and directions in which it slides are pinned. That can leave one cell's modulus a fifth too high. The moduli are Voigt's averages, an upper bound. Neighbours are counted within 0.4 Å of the sum of their covalent radii but not across four-membered rings, and their means are over the atoms. The mean bond length averages each kind of bond's median. The formation energy is from the elements' crystals and molecules, whose runs had their own cutoff and k-meshes, with no correction. The electrons' responses are plain r²SCAN's. The spectrum is of independent electrons on a finer mesh, with the empty bands raised by HSE06's shift. Tauc's line is fitted where α is 100,000 to 400,000 per cm. The index is at 1550 nm, from that spectrum alone. The index leaves out the defects' absorption, below the Tauc gap or under 0.25 eV in r²SCAN. A nearly gapless cell's index can be a fifth from the others'.", "check_against_measurements": {"summary": "Against measurements on chalcogenide films and glasses, this method's mean error, and its root-mean-square error in a change, were: density 3% low and 4% (32 cases, and 1 with no value); Young's modulus 14% low and 20% (32 cases); index 7% high and 11% (18 cases); dielectric constant κ 4% high and 24% (8 cases, and 2 with no value); Tauc gap 22% low and 29% (27 cases). Over amorphous materials of all sorts, they were 1% high and 2% for 50 bond lengths, and 1% high and 13% for 53 coordination numbers. Between like materials the Tauc gap did no better than predicting no change. There were too few cases to judge dielectric constant κ. No formation energy or thermal conductivity was compared.", "properties": {"density": {"bar": "met", "least_change_taken_as_resolved": "10%"}, "Young's modulus": {"bar": "missed, with an error in a change of 20%, against a bar of 13% and 44% for predicting no change", "least_change_taken_as_resolved": "22%"}, "refractive index": {"bar": "missed, with an error in a change of 11%, against a bar of 3.5% and 22% for predicting no change", "least_change_taken_as_resolved": "13%"}, "mean bond length": {"bar": "missed, with an error in a change of 2.7% among films, against a bar of 2% and 22% for predicting no change", "least_change_taken_as_resolved": "4%"}, "mean coordination number": {"bar": "missed, with an error in a change of 13% (15% among films), against a bar of 10% and 69% for predicting no change", "least_change_taken_as_resolved": "17%"}}, "failed": {"Tauc gap, between like materials": "an error in a change of 29%, against a bar of 9% and 24% for predicting no change"}}, "remarks": ["Tauc's line is fitted to the cells' mean r²SCAN spectrum of independent electrons, raised by that much, where α is 100,000 to 400,000 cm⁻¹."], "density_g_per_cm3": {"mean": 4.967, "standard_error": 0.02, "cells": 6}, "youngs_modulus_gpa": {"mean": 23.639, "standard_error": 0.708, "cells": 6}, "refractive_index": {"mean": 3.278, "standard_error": 0.037, "cells": 4}, "static_dielectric_constant": {"mean": 17.176, "standard_error": 0.471, "cells": 4}, "tauc_gap_ev": {"mean": 1.126, "standard_error": 0.042, "cells": 4}, "mean_coordination": {"mean": 3.063, "standard_error": 0.026, "cells": 6}, "mean_bond_length_angstrom": {"mean": 2.567, "standard_error": 0.008, "cells": 6}, "formation_energy_ev_per_atom": {"mean": -0.167, "standard_error": 0.004, "cells": 6}, "reuss_lower_bound_on_youngs_modulus_gpa": 21.244, "neighbours": {"As": {"As": {"number": 2.141, "median_distance_angstrom": 2.496}, "In": {"number": 0.1, "median_distance_angstrom": 2.725}, "Se": {"number": 0.826, "median_distance_angstrom": 2.419}}, "In": {"As": {"number": 0.3, "median_distance_angstrom": 2.725}, "Se": {"number": 4.222, "median_distance_angstrom": 2.696}}, "Se": {"As": {"number": 0.929, "median_distance_angstrom": 2.419}, "In": {"number": 1.583, "median_distance_angstrom": 2.696}}}, "spectrum": {"note": "Near and below the gap it includes the defect states that so fast a quench leaves.", "photon_energy_ev": [0.1, 0.6, 1.1, 1.6, 2.1, 2.6, 3.1, 3.6, 4.1], "epsilon_2": [0.0, 0.013, 0.858, 2.733, 5.767, 8.343, 10.031, 11.413, 12.049]}, "notes_on_the_results": {"remarks": ["HSE06's highest filled and lowest empty levels at Γ, which may be a defect's, lie 0.94, 1.17, 0.69, 1.10 eV apart in the cells. It puts the six levels on each side of the gap 0.40 eV further apart, on average, than r²SCAN does.", "The cells' own indices are 3.236, 3.205, 3.373, 3.293, and those cells' mean density is 4.984 g/cm³."]}, "run_times": ["melt and quench on a learned NEP in LAMMPS, and an anneal on PET-MAD-S 1.6, 6 runs (100 atoms): 1,106 to 1,192 s each on 4 vCPUs (AMD EPYC).", "r²SCAN+rVV10 relaxation in VASP, 6 runs (100 atoms): 365 to 1,096 s each on 16 vCPUs (AMD EPYC).", "r²SCAN response to a field in VASP, 4 runs (100 atoms): 1,203 to 2,266 s each on 16 vCPUs (AMD EPYC, Intel Xeon).", "r²SCAN+rVV10 force constants in VASP, 4 runs (100 atoms): 610 to 704 s each on 16 vCPUs (AMD EPYC).", "r²SCAN+rVV10 elastic constants in VASP, 6 runs (100 atoms): 802 to 1,045 s each on 16 vCPUs (AMD EPYC, Intel Xeon).", "HSE06 levels in VASP, 4 runs (100 atoms): 132 to 209 s each on 16 vCPUs (AMD EPYC, Intel Xeon).", "r²SCAN optical spectrum in VASP, 4 runs (100 atoms): 461 to 568 s each on 16 vCPUs (AMD EPYC, Intel Xeon)."]}